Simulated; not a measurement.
{"formula": "Cu2InAlS4", "space_group": "I-4", "property": "point defect", "of": {"defect": "Sn on In's site"}, "method": {"name": "r²SCAN supercell at one k-point, searched from several starting structures in PBEsol, corrected for its size, and set against HSE06's band edges", "program": "VASP 6.6.1, with our DFT code for the band edges and the permittivity, and pydefect 0.10.1 for the correction"}, "notes": ["Charges from +1 to −1 were calculated, in a supercell of 48 atoms whose images lie 10.1 Å apart. There, at one mean-value k-point, away from Γ, VASP relaxed ten defect structures with PBEsol, and then, with r²SCAN, the best at each charge that the defect held. A relaxation stops, often at its first step in the second functional, once it is predicted to gain under 4 meV more in the first or 8 meV in the second, and that gain is counted. One that runs out of steps may have up to 50 meV left. The size correction (after Kumagai and Oba) uses a static permittivity of 9.2 to 9.7 by axis.", "Only the nearest neighbours are listed, so longer bonds may be left out.", "The remaining notes are on the crystal's structure and ground state.", "r²SCAN puts Cu's and Ag's filled d levels too high, so such a compound's gap is typically 0.6 to 1.1 eV too narrow, and can close."], "caution": "Some of these results are doubtful; see the notes after them.", "values": {"host_band_gap_eV": 2.06, "stable_charges": [1, 0, -1], "transition_levels": [{"charges": "+1/0", "above_valence_band_eV": 1.32, "below_conduction_band_eV": 0.74}, {"charges": "0/-1", "above_valence_band_eV": 1.72, "below_conduction_band_eV": 0.34}], "formation_energy_with_fermi_level_at_valence_band_top_eV": {"+1": -0.42, "0": 0.9, "-1": 2.62}, "formation_energy_with_fermi_level_in_mid_gap_eV": 0.61, "growth_for_these_energies": {"favours_the_defect": "most", "chemical_potentials_from_elements_at_0_K_eV": {"Sn": -0.14, "In": -0.89}, "in_equilibrium_with": ["solid CuInS₂ from the Materials Project", "solid SnS from the Materials Project", "solid Cu₃SnS₄ from Alexandria"]}, "unpaired_electrons": {"+1": 0, "0": 1, "-1": 0}, "capture_of_a_carrier": {"charge_before": 0, "captures": "hole", "zero_phonon_line_eV": 1.33, "relaxation_energy_eV": 0.41, "mean_phonon_energy_meV": 31, "huang_rhys_factor": 13.5, "classical_barrier_to_nonradiative_capture_eV": 0.5, "emission_peak_if_radiative_eV": 0.91, "emission_width_at_300_K_eV": 0.36}}, "structure": {"cell": {"a": 5.406, "c": 10.805}, "sites": [["Cu", "2a", 0, 0, 0], ["Cu", "2c", 0, 0.5, 0.25], ["In", "2b", 0, 0, 0.5], ["Al", "2d", 0, 0.5, 0.75], ["S", "8g", 0.2319, 0.2399, 0.8674]], "relaxed_in": "r²SCAN", "starting_structure": "a calculated one from the Materials Project"}, "ground_state": {"method": "r²SCAN", "program": "our DFT code", "energy_above_hull_meV_per_atom": 5, "magnetic_order": "none"}, "notes_on_the_results": {"notes": ["Aligned by the mean electrostatic potential, HSE06's valence-band top lies 0.77 eV below r²SCAN's, and its conduction-band bottom 0.10 eV above r²SCAN's, whose gap is 1.19 eV with the supercell's settings. Unless it is said below, a deep level stays put while those edges move, so its depth changes by that edge's shift.", "At a charge of +1, it has 4 S at 2.45 Å, where In had 4 S at 2.48 Å. At a charge of 0, with one unpaired electron and 79% of the atoms' spin on one Sn and four S, it has 4 S at 2.60 Å, where In had 4 S at 2.48 Å. At a charge of −1, it has 4 S at 2.73 Å, where In had 4 S at 2.48 Å.", "These energies put the crystal 5 meV per atom above its competing phases of other formulas, which is within the functional's error, so it is taken as level with them, which narrows the chemical potentials' range or fixes them.", "At a charge of 0 the defect can capture a hole from the valence-band top, which frees 1.33 eV. The atoms then move, by 2.2 amu^½ Å in mass-weighted distance, and give 0.41 eV to phonons, so the emission peaks at 0.91 eV. Of that relaxation, 0.04 eV is the correction for the cell's size, mostly for the ions' polarisation beyond it. The motion and its forces are only those within the cell. By the forces that set off that motion, the phonons' mean energy is 31 meV, and so the Huang–Rhys factor is 14. That makes the band 0.27 eV wide at half its height in the cold, and 0.36 eV at 300 K. The two states' parabolas cross 0.50 eV up, which is the classical barrier to capture without light. Any error in HSE06's gap passes into these energies. Stiff modes rule the phonons' mean energy, so the Huang–Rhys factor is a lower bound. In our tests in GaN, this method's emission peaks were 0.15 to 0.9 eV too low.", "These further numbers aren't settled. At a charge of 0 the search for a trapped electron found one that is bound by 0.96 eV, but only 22% of it lies on its leading atom. The distortion that traps the electron costs 0.38 eV, so that its light would peak at 0.72 eV.", "With the Fermi level less than 0.42 eV above the valence-band top its energy is below zero, so it would form until it had pushed the Fermi level back."], "on_the_method": {"known_error": "Twenty donors' levels were 0.15 eV from measured ones on average, but the seven deeper than 0.1 eV were 0.4 off and the worst 1.4; formation energies were 0.5 eV off for Schottky and Frenkel pairs, nearly all in halides, and a like calculation of neutral oxygen vacancies was 0.8 eV off."}}, "run_times": {"this_property": ["Our DFT code, r²SCAN single point (8 atoms, 75 k-points): 6 s on 4 vCPUs (Intel Xeon 6975P-C).", "Our DFT code, HSE06 single point (8 atoms, 5×5×5 k-mesh): 42 s on 16 vCPUs (AMD EPYC).", "Our DFT code, r²SCAN single point with band energies (8 atoms, 128 k-points, bands at 4 k-points): 8 s on 4 vCPUs (AMD EPYC).", "Our DFT code, r²SCAN DFPT Γ-point phonons, permittivity and Born charges with their ground state (8 atoms, 128 k-points, further k-points of its own for the field's response): 32 s on 16 vCPUs (AMD EPYC 9R45).", "pydefect, finite-size charge corrections, 16 runs: 2 to 4 s each on 4 vCPUs (AMD EPYC), summing to 45 s.", "Its runs, timed or not, include those on the perfect crystal, and any on an element, but not those behind its hull of competing phases."]}}